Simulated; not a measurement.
{"formula": "Ra2EuNbO6", "space_group": "Fm-3m", "property": "band gap", "method": {"name": "HSE06, without phonons or spin–orbit coupling", "program": "dft", "known_error": "We have no test on trivalent europium, whose empty 4f level may set the gap, and in our tests on three chalcogenides of divalent europium, whose gaps start from 4f levels, HSE06 was 1 to 1.5 eV narrower than the measured gap."}, "notes": ["Whether the gap is direct is judged in the zone of the magnetic cell, which is twice as large as the crystal's primitive cell and folds its bands.", "HSE06 with spin–orbit coupling isn't set up here for magnets.", "Spin–orbit coupling, which is left out, splits a partly filled f shell, and may change this gap markedly.", "The remaining notes are on the crystal's structure and ground state.", "Nearly all the compounds of Ra from which the hull is built are copies of like elements' compounds, so a missing competing phase is likelier than usual.", "r²SCAN puts Eu's filled 4f levels too high, which narrows the gap of a compound of divalent Eu or closes it, and its volume can be 5% too small. It also binds trivalent Eu too weakly, by about 0.6 eV for each Eu atom beyond its usual error, in our test against measurement.", "r²SCAN can choose the wrong magnetic order, or give one to a crystal that really has none."], "caution": "The crystal's structure or ground state is in some doubt; see the notes after the results.", "values": {"band_gap_eV": 3.6, "gap_type": "indirect, but nearly direct", "least_direct_gap_eV": 3.63, "band_gap_with_spin_orbit_eV": null}, "structure": {"cell": {"a": 8.616}, "sites": [["Ra", "8c", 0.25, 0.25, 0.25], ["Eu", "4a", 0, 0, 0], ["Nb", "4b", 0.5, 0.5, 0.5], ["O", "24e", 0.2674, 0, 0]], "relaxed_in": "r²SCAN", "starting_structure": "a guess, made by putting other elements into another crystal's structure, with its cell estimated from like compounds, by learned potentials and a fit to DFT's volumes"}, "ground_state": {"method": "r²SCAN", "program": "dft", "energy_above_hull_meV_per_atom": 0, "band_gap_eV": 0.7, "magnetic_order": "antiferromagnetic", "kind_of_order_is_decided_in_this_method": false}, "notes_on_the_results": {"notes": ["The remaining notes are on the crystal's structure and ground state.", "The crystal's relaxation began in space group I4/m with 10 atoms in the primitive cell, and ended within 0.03 Å of the higher symmetry of space group Fm-3m.", "Its Eu has a moment of about 6 μB, which marks it as trivalent, or nearly so. The real trivalent ion has no moment in its ground state, since its orbital moment, which is left out here, cancels its spin. r²SCAN also puts its one empty majority-spin 4f level at or just above the Fermi level, which closes any real gap or makes it far too narrow.", "The magnetic order is undecided, since the states that were compared may fill their orbitals differently.", "In its magnetic order, a distortion strains the crystal by up to 0.4%, which is averaged out in the structure that is given."]}, "run_times": {"this_property": ["HSE06 single point with band energies (20 atoms, 18 k-points, bands at 10 k-points, spin-polarised): 66 s on 32 vCPUs (Intel Xeon)."]}}